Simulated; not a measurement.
{"formula": "YAl3(BO3)4", "space_group": "R32", "property": "sound speeds, the Debye temperature, and rough estimates of the thermal conductivity", "method": {"name": "Christoffel's equation for sound, starting from the crystal as relaxed in rVV10", "program": "VASP 6.6.1", "run_in": "rVV10", "by_quantity": ["Debye temperature, longitudinal speed of sound, transverse speed of sound: rVV10, from the elastic constants"], "in_general": "The elastic constants, from strained cells in the ground state's own method, give the speeds and the Debye temperature. Cahill's model gives the conductivity of a glass, and Slack's formula a rough one for the crystal, with no scattering calculated and the anharmonicity guessed from Poisson's ratio. In our test on 51 measured crystals, with r²SCAN's elastic constants, Slack's was typically off by a factor of 2.6, either way. The ground state's own program gives the stresses. Our own scripts fit the elastic constants to them, and apply the published formulas.", "as_run": ["These runs relaxed the crystal again, and strained it, with the PAW file Y_sv."]}, "structure": {"cell": {"a": 9.374, "c": 7.31}, "sites": [["Y", "3a", 0, 0, 0], ["Al", "9d", 0.4452, 0, 0], ["B", "3b", 0, 0, 0.5], ["B", "9e", 0.5563, 0, 0.5], ["O", "9e", 0.1485, 0, 0.5], ["O", "9e", 0.4082, 0, 0.5], ["O", "18f", 0.0321, 0.8159, 0.1879]], "relaxed_in": "rVV10", "starting_structure": "a calculated one from the Materials Project"}, "values": {"longitudinal_sound_speed_of_a_polycrystal_in_km/s": 9.1, "shear_sound_speed_of_a_polycrystal_in_km/s": 4.81, "Debye_mean_of_the_sound_speeds_in_km/s": 5.31, "highest_sound_speed_in_any_direction_in_km/s": 10.34, "lowest_sound_speed_in_any_direction_in_km/s": 3.93, "acoustic_impedance_of_a_polycrystal_in_MRayl": 33.0, "Debye_temperature_from_the_elastic_constants_in_K": 753, "least_lattice_thermal_conductivity_at_300_K_by_Cahill's_model_in_W/(m_K)": 1.6, "lattice_thermal_conductivity_at_300_K_by_Slack's_formula_in_W/(m_K)": 7.7}, "notes_on_the_results": {"notes": ["Sound, from the elastic constants by VASP's rVV10: in a polycrystal 9.10 km/s lengthwise and 4.81 in shear, from a bulk modulus of 188 GPa, a shear modulus of 83.9 GPa and a density of 3.63 g/cm³. Its acoustic impedance is 33.0 MRayl.", "The three waves' speeds in km/s are 10.26, 5.43 and 3.93 along a; 8.38, 4.35 and 4.35 along c. Over all directions they range from 3.93 to 10.34.", "Debye temperature: 753 K, from a mean speed of 5.31 km/s, which is over the single crystal's directions and weights the slowest waves most.", "Cahill's model gives 1.60 W/(m K) at 300 K for the conductivity that its lattice would have as a glass, which is roughly the least that it could have.", "Slack's formula gives 7.7 W/(m K) at 300 K, for 20 atoms in the primitive cell and a Grüneisen parameter of 1.81, which is only guessed from Poisson's ratio, 0.31. No scattering of phonons was calculated.", "These runs relaxed the crystal again, and strained it, with the PAW file Y_sv. The structure given here is from a relaxation with Y_sv_GW, and its volume is within 0.1% of theirs."]}, "run_times": {"this_calculation": ["VASP, rVV10 single point for the elastic constants, 2 runs (20 atoms): 34 s (3×3×3 k-mesh, spin-polarised, light settings) and 48 s (5×5×5 k-mesh) on 32 vCPUs.", "VASP, rVV10 relaxation for the elastic constants (20 atoms, 3×3×3 k-mesh, 3 steps): 88 s on 32 vCPUs (AMD EPYC).", "The learned potential PET-OMat, finite-difference Hessian to precondition DFT's relaxation for the elastic constants, 5 runs (20 atoms): 13 to 17 s each on 4 vCPUs, summing to 76 s.", "VASP, rVV10 relaxation in a fixed cell for the elastic constants, 5 runs (20 atoms, 100 k-points): from 63 s (2 steps) to 3.2 min (4 steps) on 32 vCPUs, summing to 12 min.", "Together these used 8.2 vCPU-hours."]}}